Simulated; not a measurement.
{"pair": "V–V", "atomic_numbers": [23, 23], "series": ["Short-range repulsion between V and another atom", "Short-range repulsion between two atoms of one element"], "about": "The energy of two neutral atoms as they're pushed together, over that of the separate atoms in the same method. It sets how an ion scatters and slows in plasma etching, sputtering and implantation. Each value is that of the lowest electronic state found with the nuclei at rest. A real collision can be too fast to stay in that state, and can eject electrons, and in a solid the neighbours change the last few eV.", "method": "All-electron calculations in PySCF, spin-unrestricted, with scalar relativity (spin-free X2C), Gaussian nuclei, density fitting and no spin–orbit coupling. The basis is Dyall's uncontracted all-electron triple-zeta one, to which we added even-tempered diffuse functions, and d and f functions in its gaps. It has no counterpoise correction. Of the functionals, r²SCAN is the main one, and only ωB97M-V has a term for dispersion.", "search": "At each distance r²SCAN searched the spins and the numbers of filled σ, π, δ and φ orbitals, in the like double-zeta basis, with real orbitals and the symmetry C2v. It moved one electron at a time, tried the neighbouring distances' configurations and orbitals, and tried opposite spins on the two atoms. The other methods ranked up to twelve of its configurations within 2 eV of its lowest, in that basis. Its own lowest few and each of theirs were then run in the triple-zeta basis, where each method gives its lowest. They all start from r²SCAN's orbitals, so they can miss a state that it puts higher or lacks, as where Hartree–Fock would part the two spins further, or slide into another of the same symmetry. No solution's stability was tested, so one may be a saddle point, and too high. For each free atom, up to eight within 2 eV were run in every method. A d-block atom was also run from every high-spin filling of its s and d orbitals, and of their hybrids. Under about 100 eV, Hartree–Fock then made a like search of its own for the pair, and gives the lower of its two results. MP2 and CCSD(T) weren't run on that search's states.", "correlated_methods": "CCSD(T) is unrestricted MP2 in the triple-zeta basis, plus the difference between CCSD(T) and MP2 in the double-zeta one, without its highest empty orbitals. For the pair it's the lowest over the configurations that are lowest in r²SCAN, ωB97M-V or MP2. A run with an amplitude over 0.6 has broken down, and isn't counted, for the pair or for an atom. CCSD(T) also needs the same Hartree–Fock determinant in both bases. So under 100 eV it isn't given where a jump in the difference between their MP2 correlation energies suggests otherwise, as at about 0.2% of points. MP2 and CCSD(T) correlate the outer 26 of the 46 electrons, and are given only at distances where a gap still lies between those and the rest. In MP2 tests of four heavy pairs that freeze shallow shells, that raised the repulsion by up to 4% at 20 to 110 eV, and by up to 16% at a few eV.", "formulas": "ZBL, Kr–C and Molière aren't calculations of this pair. They're the general screened Coulomb formulas that simulators of sputtering and implantation use, with the last two on Firsov's screening length, as in SDTrimSP's manual (Mutzke et al., report IPP 2019-02).", "numerical_checks": "A sample of 89 pairs was searched again, about twice as widely. Atoms with open d shells are the hardest to search, and there is one such atom in 39 of those pairs, and two in 14. Of the sample's 1845 distances, the second search was over 0.05 eV lower at 5 (at worst by 0.08 eV, for Mg–La at 2.2 Å, or 4% of its energy of 2.11 eV), and the first at 4 (at worst by 0.12 eV, for Br–Zr at 2 Å, or 7.1% of its energy of -1.67 eV). At 24 test geometries of 12 pairs, a much finer grid, exact integrals on the same density, and dropping fewer nearly dependent functions each moved r²SCAN's repulsion by at most 0.004 eV, and at most 0.7%.", "lab_check": "This sort of pair hasn't been checked against measurements, which we have only for pairs of noble gases. Pairs of noble gases missed our check against 26 curves of 14 pairs, which were fitted to the scattering of fast beams between 1954 and 1974, and mostly come from one review (Leonas, Sov. Phys. Usp. 15, 266 (1973)). At the middles of those curves, from 0.4 to 78 eV, r²SCAN's closest approach is off by a mean 5.4% (the mark was 5%, the signed mean is +3.7% and the worst 13%), CCSD(T)'s by 5.4% and the ZBL formula's by 9.7%. In its changes between pairs, of a mean 0.61 Å, r²SCAN is off by 21% (the mark was a third), with the right sign in 219 of the 222 over 0.1 Å.", "doubts": ["CCSD(T) puts the free V atom's configuration that is lowest in r²SCAN 0.3 eV over another. So the two methods' curves end in unlike atoms, and r²SCAN's last few eV are less sure, as are the formulas' errors against them.", "Some of these results are doubtful; see the notes after them."], "free_atoms_in_r²SCAN": {"V": {"spin": 5, "highest_filled_level_eV": -2.8, "spin_in_other_methods": {"ωB97M-V": 3, "Hartree–Fock": 3, "CCSD(T)": 3}}}, "energies_eV": [{"distance_Å": 0.2, "r²SCAN": 9954.5, "LDA": 9934.6, "PBE0": 9951.0, "ωB97M-V": 9955.3, "Hartree–Fock": 9965.3, "ZBL": 9750.1, "Kr–C": 9862.9, "Molière": 9551.6}, {"distance_Å": 0.25, "r²SCAN": 6181.5, "LDA": 6164.7, "PBE0": 6178.4, "ωB97M-V": 6181.7, "Hartree–Fock": 6190.5, "MP2": 6186.0, "CCSD(T)": 6187.2, "ZBL": 6045.6, "Kr–C": 6192.6, "Molière": 6107.7}, {"distance_Å": 0.3, "r²SCAN": 3978.3, "LDA": 3963.9, "PBE0": 3975.6, "ωB97M-V": 3978.3, "Hartree–Fock": 3985.1, "MP2": 3980.1, "CCSD(T)": 3981.8, "ZBL": 3965.3, "Kr–C": 4113.2, "Molière": 4168.7}, {"distance_Å": 0.35, "r²SCAN": 2658.6, "LDA": 2646.3, "PBE0": 2656.3, "ωB97M-V": 2658.7, "Hartree–Fock": 2663.7, "MP2": 2659.5, "CCSD(T)": 2661.1, "ZBL": 2711.4, "Kr–C": 2842.8, "Molière": 2978.7}, {"distance_Å": 0.4, "r²SCAN": 1851.6, "LDA": 1841.0, "PBE0": 1849.7, "ωB97M-V": 1851.9, "Hartree–Fock": 1856.3, "MP2": 1852.3, "CCSD(T)": 1853.9, "ZBL": 1915.3, "Kr–C": 2024.6, "Molière": 2199.9}, {"distance_Å": 0.45, "r²SCAN": 1341.1, "LDA": 1331.9, "PBE0": 1339.8, "ωB97M-V": 1341.6, "Hartree–Fock": 1345.8, "MP2": 1341.7, "CCSD(T)": 1343.4, "ZBL": 1388.9, "Kr–C": 1476.7, "Molière": 1664.5}, {"distance_Å": 0.5, "r²SCAN": 999.0, "LDA": 991.4, "PBE0": 998.3, "ωB97M-V": 999.7, "Hartree–Fock": 1004.5, "MP2": 999.7, "CCSD(T)": 1001.5, "ZBL": 1029.2, "Kr–C": 1098.5, "Molière": 1282.4}, {"distance_Å": 0.6, "r²SCAN": 526.3, "LDA": 519.7, "PBE0": 525.6, "ωB97M-V": 526.4, "Hartree–Fock": 532.9, "MP2": 524.4, "CCSD(T)": 527.3, "ZBL": 594.8, "Kr–C": 637.5, "Molière": 791.1}, {"distance_Å": 0.7, "r²SCAN": 280.0, "LDA": 274.7, "PBE0": 279.8, "ωB97M-V": 280.6, "Hartree–Fock": 287.5, "MP2": 277.7, "CCSD(T)": 281.2, "ZBL": 362.0, "Kr–C": 388.9, "Molière": 505.3}, {"distance_Å": 0.8, "r²SCAN": 155.3, "LDA": 150.4, "PBE0": 155.3, "ωB97M-V": 155.8, "Hartree–Fock": 164.5, "MP2": 152.1, "CCSD(T)": 156.2, "ZBL": 229.0, "Kr–C": 246.6, "Molière": 330.5}, {"distance_Å": 0.9, "r²SCAN": 88.27, "LDA": 83.79, "PBE0": 88.38, "ωB97M-V": 88.73, "Hartree–Fock": 98.13, "MP2": 84.38, "CCSD(T)": 89.01, "ZBL": 149.2, "Kr–C": 161.1, "Molière": 219.8}, {"distance_Å": 1.0, "r²SCAN": 50.53, "LDA": 46.23, "PBE0": 50.8, "ωB97M-V": 51.06, "Hartree–Fock": 61.33, "MP2": 45.69, "CCSD(T)": 51.15, "ZBL": 99.61, "Kr–C": 107.7, "Molière": 148.1}, {"distance_Å": 1.1, "r²SCAN": 28.0, "LDA": 23.79, "PBE0": 28.42, "ωB97M-V": 28.61, "Hartree–Fock": 39.15, "MP2": 21.95, "CCSD(T)": 28.41, "ZBL": 67.84, "Kr–C": 73.3, "Molière": 100.8}, {"distance_Å": 1.2, "r²SCAN": 14.34, "LDA": 10.21, "PBE0": 14.91, "ωB97M-V": 15.05, "Hartree–Fock": 25.5, "MP2": 6.907, "CCSD(T)": 14.49, "ZBL": 47.02, "Kr–C": 50.62, "Molière": 69.22}, {"distance_Å": 1.3, "r²SCAN": 6.23, "LDA": 2.369, "PBE0": 6.956, "ωB97M-V": 7.24, "Hartree–Fock": 17.37, "MP2": -1.067, "CCSD(T)": 6.482, "ZBL": 33.11, "Kr–C": 35.35, "Molière": 47.85}, {"distance_Å": 1.4, "r²SCAN": 1.574, "LDA": -1.92, "PBE0": 2.51, "ωB97M-V": 2.853, "Hartree–Fock": 12.24, "MP2": -7.297, "CCSD(T)": 1.68, "ZBL": 23.65, "Kr–C": 24.91, "Molière": 33.28}, {"distance_Å": 1.5, "r²SCAN": -0.638, "LDA": -4.06, "PBE0": 0.486, "ωB97M-V": 0.849, "Hartree–Fock": 8.953, "MP2": -12.0, "CCSD(T)": -0.592, "ZBL": 17.12, "Kr–C": 17.69, "Molière": 23.26}, {"distance_Å": 1.6, "r²SCAN": -1.42, "LDA": -4.758, "PBE0": -0.294, "ωB97M-V": 0.019, "Hartree–Fock": 6.795, "MP2": -14.18, "CCSD(T)": -1.636, "ZBL": 12.54, "Kr–C": 12.64, "Molière": 16.33}], "closest_approach": {"about": "The turning point of a head-on collision with that energy in the centre-of-mass frame, by interpolating each method's energies.", "values": [{"energy_eV": 1, "distance_Å": {"r²SCAN": 1.419, "LDA": 1.326, "PBE0": 1.465, "ωB97M-V": 1.49, "MP2": 1.271, "CCSD(T)": 1.423, "ZBL": 2.56, "Kr–C": 2.393, "Molière": 2.423}, "formulas'_errors_in_%_of_r²SCAN's_distance": {"ZBL": 80.4, "Kr–C": 68.6, "Molière": 70.7}, "of_the_methods_but_Hartree–Fock": {"spread_in_%_of_r²SCAN's_distance": 15.4, "against_ZBL": "all stop the atoms closer together"}}, {"energy_eV": 3, "distance_Å": {"r²SCAN": 1.361, "LDA": 1.289, "PBE0": 1.385, "ωB97M-V": 1.395, "MP2": 1.244, "CCSD(T)": 1.365, "ZBL": 2.111, "Kr–C": 2.043, "Molière": 2.093}, "formulas'_errors_in_%_of_r²SCAN's_distance": {"ZBL": 55.1, "Kr–C": 50.0, "Molière": 53.8}, "of_the_methods_but_Hartree–Fock": {"spread_in_%_of_r²SCAN's_distance": 11.1, "against_ZBL": "all stop the atoms closer together"}}, {"energy_eV": 10, "distance_Å": {"r²SCAN": 1.247, "LDA": 1.202, "PBE0": 1.255, "ωB97M-V": 1.258, "Hartree–Fock": 1.463, "MP2": 1.174, "CCSD(T)": 1.25, "ZBL": 1.675, "Kr–C": 1.67, "Molière": 1.741}, "formulas'_errors_in_%_of_r²SCAN's_distance": {"ZBL": 34.4, "Kr–C": 34.0, "Molière": 39.6}, "of_the_methods_but_Hartree–Fock": {"spread_in_%_of_r²SCAN's_distance": 6.8, "against_ZBL": "all stop the atoms closer together"}}, {"energy_eV": 30, "distance_Å": {"r²SCAN": 1.089, "LDA": 1.067, "PBE0": 1.091, "ωB97M-V": 1.092, "Hartree–Fock": 1.161, "MP2": 1.061, "CCSD(T)": 1.091, "ZBL": 1.329, "Kr–C": 1.347, "Molière": 1.429}, "formulas'_errors_in_%_of_r²SCAN's_distance": {"ZBL": 22.1, "Kr–C": 23.7, "Molière": 31.2}, "of_the_methods_but_Hartree–Fock": {"spread_in_%_of_r²SCAN's_distance": 2.9, "against_ZBL": "all stop the atoms closer together"}}, {"energy_eV": 100, "distance_Å": {"r²SCAN": 0.878, "LDA": 0.87, "PBE0": 0.878, "ωB97M-V": 0.879, "Hartree–Fock": 0.896, "MP2": 0.871, "CCSD(T)": 0.879, "ZBL": 0.999, "Kr–C": 1.019, "Molière": 1.102}, "formulas'_errors_in_%_of_r²SCAN's_distance": {"ZBL": 13.8, "Kr–C": 16.1, "Molière": 25.6}, "of_the_methods_but_Hartree–Fock": {"spread_in_%_of_r²SCAN's_distance": 1.1, "against_ZBL": "all stop the atoms closer together"}}, {"energy_eV": 300, "distance_Å": {"r²SCAN": 0.689, "LDA": 0.686, "PBE0": 0.689, "ωB97M-V": 0.689, "Hartree–Fock": 0.693, "MP2": 0.688, "CCSD(T)": 0.689, "ZBL": 0.74, "Kr–C": 0.756, "Molière": 0.823}, "formulas'_errors_in_%_of_r²SCAN's_distance": {"ZBL": 7.5, "Kr–C": 9.8, "Molière": 19.6}, "of_the_methods_but_Hartree–Fock": {"spread_in_%_of_r²SCAN's_distance": 0.5, "against_ZBL": "all stop the atoms closer together"}}, {"energy_eV": 1000, "distance_Å": {"r²SCAN": 0.4998, "LDA": 0.4986, "PBE0": 0.4997, "ωB97M-V": 0.5, "Hartree–Fock": 0.501, "MP2": 0.4999, "CCSD(T)": 0.5, "ZBL": 0.505, "Kr–C": 0.517, "Molière": 0.55}, "formulas'_errors_in_%_of_r²SCAN's_distance": {"ZBL": 1.0, "Kr–C": 3.3, "Molière": 10.1}, "of_the_methods_but_Hartree–Fock": {"spread_in_%_of_r²SCAN's_distance": 0.3, "against_ZBL": "all stop the atoms closer together"}}, {"energy_eV": 3000, "distance_Å": {"r²SCAN": 0.3345, "LDA": 0.3339, "PBE0": 0.3344, "ωB97M-V": 0.3345, "Hartree–Fock": 0.3347, "MP2": 0.3345, "CCSD(T)": 0.3346, "ZBL": 0.3362, "Kr–C": 0.3424, "Molière": 0.3489}, "formulas'_errors_in_%_of_r²SCAN's_distance": {"ZBL": 0.5, "Kr–C": 2.4, "Molière": 4.3}, "of_the_methods_but_Hartree–Fock": {"spread_in_%_of_r²SCAN's_distance": 0.2, "against_ZBL": "all stop the atoms closer together"}}]}, "momentum_transfer_cross_section": {"about": "The classical scattering integral of 1 − cos θ over the impact area, at that energy in the centre-of-mass frame, by our own quadrature. A calculated curve counts only where it's positive, so the pair's attraction is left out. The nuclear stopping is the energy that the moving atom loses to one at rest, integrated over the impact area, and so is that area times half its loss in a head-on collision. It's for the elements' mean masses, and leaves out electronic stopping.", "values": [{"energy_eV": 100, "area_Å²": {"r²SCAN": 2.81, "LDA": 2.75, "PBE0": 2.81, "ωB97M-V": 2.81, "MP2": 2.76, "CCSD(T)": 2.82, "ZBL": 3.75, "Kr–C": 3.9, "Molière": 4.5}, "formulas'_errors_in_%_of_r²SCAN's_area": {"ZBL": 33.3, "Kr–C": 38.6, "Molière": 60.1}, "nuclear_stopping": {"V on V": {"energy_in_the_laboratory_eV": 200, "eV_Å²": {"r²SCAN": 281.0, "ZBL": 375.0}}}}, {"energy_eV": 300, "area_Å²": {"r²SCAN": 1.77, "LDA": 1.76, "PBE0": 1.77, "ωB97M-V": 1.77, "MP2": 1.77, "CCSD(T)": 1.78, "ZBL": 2.13, "Kr–C": 2.22, "Molière": 2.63}, "formulas'_errors_in_%_of_r²SCAN's_area": {"ZBL": 20.0, "Kr–C": 25.3, "Molière": 48.5}, "nuclear_stopping": {"V on V": {"energy_in_the_laboratory_eV": 600, "eV_Å²": {"r²SCAN": 532.0, "ZBL": 638.0}}}}, {"energy_eV": 1000, "area_Å²": {"r²SCAN": 0.979, "LDA": 0.975, "PBE0": 0.978, "ωB97M-V": 0.979, "MP2": 0.98, "CCSD(T)": 0.98, "ZBL": 1.04, "Kr–C": 1.09, "Molière": 1.27}, "formulas'_errors_in_%_of_r²SCAN's_area": {"ZBL": 6.0, "Kr–C": 10.9, "Molière": 29.5}, "nuclear_stopping": {"V on V": {"energy_in_the_laboratory_eV": 2000, "eV_Å²": {"r²SCAN": 979.0, "ZBL": 1040.0}}}}, {"energy_eV": 3000, "area_Å²": {"r²SCAN": 0.478, "LDA": 0.476, "PBE0": 0.478, "ωB97M-V": 0.478, "MP2": 0.479, "CCSD(T)": 0.478, "ZBL": 0.486, "Kr–C": 0.507, "Molière": 0.552}, "formulas'_errors_in_%_of_r²SCAN's_area": {"ZBL": 1.6, "Kr–C": 6.0, "Molière": 15.5}, "nuclear_stopping": {"V on V": {"energy_in_the_laboratory_eV": 6000, "eV_Å²": {"r²SCAN": 1430.0, "ZBL": 1460.0}}}}]}, "electronic_states": {"about": "In r²SCAN. The screening is the energy as a share of the bare nuclei's repulsion. The spin is the excess of electrons with one spin over those with the other, or 2S. Where S² is well over S(S + 1), the determinant mixes several spin states, and its spin needn't be the true ground state's. Other methods' spins are given where their lowest configuration's differs. A dipole is positive if the second atom's end is. The next configuration's energy is over the lowest's, and is given only where one that was run lies within 1 eV. It has to differ in its numbers of σ, π, δ or φ electrons, or of doubly filled orbitals.", "values": [{"distance_Å": 0.2, "screening": 0.261, "electrons": "22 σ, 20 π, 4 δ", "spin": 0, "S²": 0.41, "highest_filled_level_eV": -4.64, "next_configuration_eV": 0.03, "starts_tried": 11}, {"distance_Å": 0.25, "screening": 0.203, "electrons": "20 σ, 22 π, 4 δ", "spin": 2, "S²": 2.01, "highest_filled_level_eV": -3.15, "next_configuration_eV": 0.39, "starts_tried": 15}, {"distance_Å": 0.3, "screening": 0.157, "electrons": "20 σ, 22 π, 4 δ", "spin": 2, "S²": 2.01, "highest_filled_level_eV": -4.36, "starts_tried": 13}, {"distance_Å": 0.35, "screening": 0.122, "electrons": "20 σ, 22 π, 4 δ", "spin": 2, "S²": 2.0, "highest_filled_level_eV": -4.19, "starts_tried": 11}, {"distance_Å": 0.4, "screening": 0.0972, "electrons": "20 σ, 22 π, 4 δ", "spin": 2, "S²": 2.0, "highest_filled_level_eV": -3.93, "next_configuration_eV": 0.52, "starts_tried": 12}, {"distance_Å": 0.45, "screening": 0.0792, "electrons": "21 σ, 21 π, 4 δ", "spin": 2, "S²": 2.02, "highest_filled_level_eV": -3.84, "next_configuration_eV": 0.03, "starts_tried": 13}, {"distance_Å": 0.5, "screening": 0.0656, "electrons": "21 σ, 21 π, 4 δ", "spin": 2, "S²": 2.01, "highest_filled_level_eV": -3.24, "next_configuration_eV": 0.51, "starts_tried": 12}, {"distance_Å": 0.6, "screening": 0.0415, "electrons": "22 σ, 20 π, 4 δ", "spin": 0, "S²": 0.0, "highest_filled_level_eV": -3.93, "next_configuration_eV": 0.81, "starts_tried": 9}, {"distance_Å": 0.7, "screening": 0.0257, "electrons": "22 σ, 20 π, 4 δ", "spin": 2, "S²": 2.0, "highest_filled_level_eV": -3.59, "starts_tried": 9}, {"distance_Å": 0.8, "screening": 0.0163, "electrons": "22 σ, 20 π, 4 δ", "spin": 0, "S²": 0.0, "highest_filled_level_eV": -3.39, "starts_tried": 6}, {"distance_Å": 0.9, "screening": 0.0104, "electrons": "22 σ, 20 π, 4 δ", "spin": 0, "S²": 0.0, "highest_filled_level_eV": -4.82, "starts_tried": 9}, {"distance_Å": 1.0, "screening": 0.00663, "electrons": "22 σ, 20 π, 4 δ", "spin": 0, "S²": 0.0, "highest_filled_level_eV": -3.44, "starts_tried": 9}, {"distance_Å": 1.1, "screening": 0.00404, "electrons": "22 σ, 20 π, 4 δ", "spin": 0, "S²": 0.0, "highest_filled_level_eV": -2.62, "spin_in_other_methods": {"Hartree–Fock": 2}, "starts_tried": 15}, {"distance_Å": 1.2, "screening": 0.00226, "electrons": "22 σ, 20 π, 4 δ", "spin": 0, "S²": 0.0, "highest_filled_level_eV": -2.13, "spin_in_other_methods": {"Hartree–Fock": 2}, "next_configuration_eV": 0.42, "starts_tried": 33}, {"distance_Å": 1.3, "screening": 0.00106, "electrons": "23 σ, 20 π, 3 δ", "spin": 2, "S²": 2.0, "highest_filled_level_eV": -3.18, "spin_in_other_methods": {"LDA": 0, "ωB97M-V": 0}, "next_configuration_eV": 0.11, "starts_tried": 31}, {"distance_Å": 1.4, "screening": 0.000289, "electrons": "23 σ, 20 π, 3 δ", "spin": 2, "S²": 2.0, "highest_filled_level_eV": -3.37, "spin_in_other_methods": {"Hartree–Fock": 0}, "starts_tried": 32}, {"distance_Å": 1.5, "screening": -0.000126, "electrons": "23 σ, 20 π, 3 δ", "spin": 2, "S²": 2.0, "highest_filled_level_eV": -3.25, "spin_in_other_methods": {"Hartree–Fock": 0, "MP2": 0}, "next_configuration_eV": 0.49, "starts_tried": 33}, {"distance_Å": 1.6, "screening": -0.000298, "electrons": "23 σ, 20 π, 3 δ", "spin": 2, "S²": 2.26, "highest_filled_level_eV": -3.21, "spin_in_other_methods": {"Hartree–Fock": 0, "MP2": 0}, "next_configuration_eV": 0.03, "starts_tried": 37}]}, "convergence_with_the_basis": [{"distance_Å": 0.35, "r²SCAN_eV": {"double_zeta": 2697.4, "triple_zeta": 2658.6, "quadruple_zeta": 2657.6}, "triple_over_quadruple_in_%": 0.0}, {"distance_Å": 0.7, "r²SCAN_eV": {"double_zeta": 289.7, "triple_zeta": 280.0, "quadruple_zeta": 279.5}, "triple_over_quadruple_in_%": 0.2}, {"distance_Å": 1.1, "r²SCAN_eV": {"double_zeta": 28.83, "triple_zeta": 28.0, "quadruple_zeta": 27.88}, "triple_over_quadruple_in_%": 0.4}, {"distance_Å": 1.4, "r²SCAN_eV": {"double_zeta": 1.579, "triple_zeta": 1.574, "quadruple_zeta": 1.58}, "triple_over_quadruple_in_%": -0.4}], "against_VASP": {"about": "How close VASP's PAW files can come. These are other runs than those above: r²SCAN without spin and with Fermi smearing of 0.3 eV, for the pair and its atoms, so that both codes treat spin and occupations alike. The values are free energies. VASP had its PBE-made files, a cubic box of 11 Å and the stated cutoff. Its error is against PySCF with all electrons, and includes those of its frozen cores, its overlapping spheres, its cutoff and its box, and that of PySCF's basis. The box's reached 3.5% in tests with Cs, at 3 eV. VASP's error is given as a percentage only where the all-electron repulsion is over 3 eV. A null is a run that didn't converge or finish, as VASP's may not where its spheres overlap far.", "values": [{"distance_Å": 0.8, "all_electrons_eV": 150.6, "VASP_eV": {"V at 400 eV": 49.2, "V_pv at 400 eV": 271.9, "V_sv_GW at 900 eV": 230.4}, "error_in_%": {"V at 400 eV": -67.3, "V_pv at 400 eV": 80.6, "V_sv_GW at 900 eV": 53.0}}, {"distance_Å": 0.9, "all_electrons_eV": 83.58, "VASP_eV": {"V at 400 eV": 26.09, "V_pv at 400 eV": 165.6, "V_sv_GW at 900 eV": 121.5}, "error_in_%": {"V at 400 eV": -68.8, "V_pv at 400 eV": 98.1, "V_sv_GW at 900 eV": 45.4}}, {"distance_Å": 1.0, "all_electrons_eV": 45.81, "VASP_eV": {"V at 400 eV": 11.73, "V_pv at 400 eV": 91.42, "V_sv_GW at 900 eV": 60.94}, "error_in_%": {"V at 400 eV": -74.4, "V_pv at 400 eV": 99.6, "V_sv_GW at 900 eV": 33.0}}, {"distance_Å": 1.1, "all_electrons_eV": 23.18, "VASP_eV": {"V at 400 eV": 3.098, "V_pv at 400 eV": 46.79, "V_sv_GW at 900 eV": 28.51}, "error_in_%": {"V at 400 eV": -86.6, "V_pv at 400 eV": 101.9, "V_sv_GW at 900 eV": 23.0}}, {"distance_Å": 1.2, "all_electrons_eV": 9.332, "VASP_eV": {"V at 400 eV": -1.919, "V_pv at 400 eV": 21.53, "V_sv_GW at 900 eV": 11.07}, "error_in_%": {"V at 400 eV": -120.6, "V_pv at 400 eV": 130.8, "V_sv_GW at 900 eV": 18.6}}, {"distance_Å": 1.3, "all_electrons_eV": 1.135, "VASP_eV": {"V at 400 eV": -4.693, "V_pv at 400 eV": 7.728, "V_sv_GW at 900 eV": 1.625}}, {"distance_Å": 1.4, "all_electrons_eV": -3.364, "VASP_eV": {"V at 400 eV": -6.095, "V_pv at 400 eV": 0.391, "V_sv_GW at 900 eV": -3.255}}, {"distance_Å": 1.5, "all_electrons_eV": -5.554, "VASP_eV": {"V at 400 eV": -6.696, "V_pv at 400 eV": -3.379, "V_sv_GW at 900 eV": -5.54}}, {"distance_Å": 1.6, "all_electrons_eV": -6.418, "VASP_eV": {"V at 400 eV": -6.858, "V_pv at 400 eV": -5.195, "V_sv_GW at 900 eV": -6.42}}, {"distance_Å": 1.8, "all_electrons_eV": -6.381, "VASP_eV": {"V at 400 eV": -6.526, "V_pv at 400 eV": -6.047, "V_sv_GW at 900 eV": -6.384}}, {"distance_Å": 2.0, "all_electrons_eV": -5.477, "VASP_eV": {"V at 400 eV": -5.624, "V_pv at 400 eV": -5.376, "V_sv_GW at 900 eV": -5.478}}]}, "notes_on_the_results": {"doubts": ["At 1, 1.1, 1.2, 1.3, 1.4, 1.5, 1.6 Å MP2 is over 1.5 eV and over 10% from CCSD(T), so its second order isn't enough there."]}, "run_times": ["a free atom's levels in PySCF, in r²SCAN and then Hartree–Fock, to choose its frozen core (1 atoms): 5 s on 16 vCPUs (AMD EPYC).", "all-electron runs of a free atom in PySCF: a search of its configurations in r²SCAN, and then LDA, PBE0, ωB97M-V, Hartree–Fock, MP2 and CCSD(T) (1 atoms): 179 s on 16 vCPUs (AMD EPYC).", "all-electron runs of the pair at each distance in PySCF: a search of its configurations in r²SCAN, and then LDA, PBE0, ωB97M-V, Hartree–Fock, MP2 and CCSD(T) (2 atoms): 5,805 s on 32 vCPUs (AMD EPYC).", "a search of the pair's configurations, in all-electron Hartree–Fock in PySCF (2 atoms): 1,006 s on 16 vCPUs (AMD EPYC).", "all-electron runs of a free atom in PySCF, from each high-spin filling of its s and d orbitals: r²SCAN, LDA, PBE0, ωB97M-V, Hartree–Fock, MP2 and CCSD(T) (1 atoms): 87 s on 16 vCPUs (Intel Xeon).", "all-electron r²SCAN single points without spin in PySCF, of the pair and its atoms (2 atoms): 133 s on 16 vCPUs (Intel Xeon)."]}